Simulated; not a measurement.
{"formula": "K4CaMn3F12", "space_group": "Im-3m", "property": "electric field gradients and quadrupole couplings", "method": {"name": "r²SCAN+U (U = 1.7 eV on Mn)", "program": "dft", "known_error": "In our tests on 74 crystals, none a known magnet or with a U, 83 quadrupole couplings lay typically 10% from the measured ones, but small ones can be far off, and in four salts with nearly degenerate d orbitals Fe's Mössbauer splittings were mostly 1.6 to 3 times too large."}, "notes": ["The gradients are for atoms at rest. Vzz is the tensor's principal value of largest size. A coupling is the size of eQVzz/h, for the isotope's tabulated quadrupole moment Q (Stone, IAEA, INDC(NDS)-0833, 2021). A site's number counts its element's sites in the structure's order.", "The gradients are those of the magnetic state, whose order, uneven filling of the orbitals or slight distortion can give a site a gradient or an asymmetry that the structure's symmetry forbids. Where it makes a site's atoms differ, the largest is given. An NQR line leaves out the hyperfine field of that order, which would split it.", "The remaining notes are on the crystal's structure and ground state.", "In our tests on five chlorides and bromides, the gap in r²SCAN with a U was up to 1.5 eV too narrow. We have tested no fluoride, whose gap may be several eV too narrow.", "r²SCAN+U can choose the wrong magnetic order, or give one to a crystal that really has none."], "values": {"sites": {"K": {"Vzz_1e21_V_per_m2": 0.54, "asymmetry": 0.0, "isotope": "39K", "quadrupole_coupling_size_MHz": 0.793, "highest_NQR_line_MHz": 0.396}, "Ca": {"Vzz_1e21_V_per_m2": 0.0}, "Mn": {"Vzz_1e21_V_per_m2": -1.88, "asymmetry": 0.0, "Vzz_axis": "along ⟨100⟩ (towards a neighbouring F)", "isotope": "55Mn", "quadrupole_coupling_size_MHz": 15.0, "highest_NQR_line_MHz": 4.49}, "F1": {"Vzz_1e21_V_per_m2": 5.55, "asymmetry": 0.0}, "F2": {"Vzz_1e21_V_per_m2": 2.78, "asymmetry": 0.0}}}, "structure": {"cell": {"a": 8.5}, "sites": [["K", "8c", 0.25, 0.25, 0.25], ["Ca", "2a", 0, 0, 0], ["Mn", "6b", 0, 0.5, 0.5], ["F", "12d", 0.25, 0, 0.5], ["F", "12e", 0.2572, 0, 0]], "relaxed_in": "r²SCAN+U (U = 1.7 eV on Mn)", "starting_structure": "a calculated one from the Alexandria database"}, "ground_state": {"method": "r²SCAN+U", "program": "dft", "energy_above_hull_meV_per_atom": 12, "magnetic_order": "antiferromagnetic"}, "notes_on_the_results": {"notes": ["Among the atoms of Mn, Vzz lies along 3 different directions.", "By Löwdin's projections, Mn's d orbitals hold 5.21 electrons, and dxy + dx²−y² − (dxz + dyz)/2 − dz² is −0.01, with z along the axis of Vzz. These counts move charge from anions to cations, so they compare only between sites with like neighbours, and to about 0.03 electron. A positive imbalance makes Vzz more positive, but uneven p orbitals, which aren't counted, often outweigh it."]}, "run_times": {"this_property": ["r²SCAN+U single point with electric field gradients (40 atoms, 54 k-points, spin-polarised): 25 s on 16 vCPUs (Intel Xeon).", "r²SCAN+U single point (40 atoms, 54 k-points, spin-polarised): 29 s on 16 vCPUs (Intel Xeon).", "Together these used 14 vCPU-minutes."]}}